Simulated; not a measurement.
{"formula": "CsSi2BO6", "space_group": "I4_1/acd", "property": "elastic stiffness", "method": {"name": "r²SCAN, from the stresses under strains of about 1% with the atoms relaxed, at 0 K", "program": "dft", "known_error": "In our tests of r²SCAN on semiconductors and insulators without moments, the bulk modulus was typically 6% from the measured one (167 crystals), and the shear modulus 4%, mostly too high (57)."}, "notes": ["The constants are the independent ones, in Voigt's notation, with x along a and y in the plane of a and b.", "The first three moduli are a polycrystal's, as Hill's means of Reuss's and Voigt's bounds, and they give the sound speeds and the Debye temperature. The hydrostatic bulk modulus is a single crystal's, in the limit of zero pressure. The minimum conductivity is Cahill's estimate of what vibrations alone would carry in the same solid fully disordered, at high temperature, and isn't the crystal's.", "An elastically stable crystal can still have unstable vibrations.", "The remaining notes are on the crystal's structure and ground state.", "The gap in r²SCAN is typically 20 to 30% too narrow, by our tests."], "structure": {"origin_choice": 2, "cell": {"a": 13.067, "c": 12.917}, "sites": [["Cs", "16f", 0.1234, 0.3734, 0.125], ["Si", "32g", 0.0912, 0.1155, 0.3367], ["B", "16f", 0.3352, 0.5852, 0.125], ["O", "32g", 0.0313, 0.1117, 0.8606], ["O", "32g", 0.1023, 0.1189, 0.2134], ["O", "32g", 0.1487, 0.0239, 0.396]], "relaxed_in": "r²SCAN", "starting_structure": "a measured one from the Crystallography Open Database"}, "values": {"bulk_modulus_GPa": 94.0, "shear_modulus_GPa": 56.0, "young_modulus_GPa": 140, "poisson_ratio": 0.25, "elastically_stable": true, "elastic_constants_GPa": {"C11": 197, "C12": 81.0, "C13": 36.5, "C33": 159, "C44": 52.7, "C66": 46.1}, "density_g_per_cm3": 3.56, "hydrostatic_bulk_modulus_GPa": 92.3, "bulk_modulus_bounds_GPa": [92.3, 95.7], "shear_modulus_bounds_GPa": [55.1, 56.9], "universal_anisotropy_index": 0.2, "bulk_over_shear_modulus": 1.68, "young_moduli_along_x_y_z_GPa": [161, 161, 150], "linear_compressibilities_along_x_y_z_per_TPa": [2.95, 2.95, 4.93], "longitudinal_sound_speed_km_per_s": 6.88, "transverse_sound_speed_km_per_s": 3.96, "mean_sound_speed_km_per_s": 4.4, "debye_temperature_K": 547, "minimum_lattice_thermal_conductivity_W_per_m_K": 1.4}, "ground_state": {"method": "r²SCAN", "program": "dft", "energy_above_hull_meV_per_atom": 0, "magnetic_order": "none"}, "run_times": {"this_property": ["r²SCAN relaxation in a fixed cell for the elastic constants, 5 runs (80 atoms, 3×3×3 k-mesh): from 33 s (5 steps) to 99 s (7 steps) on 16 vCPUs, summing to 5.0 min."]}}